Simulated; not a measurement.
{"series": "Ions by the loss of Br from MnBr(CO)ₙ, in the gas", "what_changes": "the number of CO ligands, n", "about": "These values are gathered from the members' own records, and the series may have further members that aren't given here. A pair of members is compared in the methods that have both. The methods disagree on it if two put it in opposite orders, each by more than any stated margin, and it's otherwise too close to tell if one is within that margin. Signs are counted likewise. A percentage is null where the mean size is within the margin. Agreement between methods doesn't show that they're right.", "quantities": [{"quantity": "the threshold at 0 K of dissociative attachment, with the electron on what is lost, in eV", "methods_and_checks": ["A threshold is the least energy that an electron has to bring for the parts at rest, with no barrier or resonance calculated, and a negative one means that the step gives out energy. Single points in PySCF, in a triple-zeta basis with diffuse functions (quadruple zeta for CCSD(T)), on ωB97X-D3(BJ) structures, with a shared spin–orbit shift and, unless the value is vertical, zero-point energy. A member may never have been made. Each ion has the lowest form that any start reached. Other isomers weren't searched for, and may lie lower. Thresholds of attachment aren't checked against measurements."], "members": [{"member": "e⁻ + MnBr → Mn + Br⁻", "ωB97M-V": -0.56, "PBE0-D3(BJ)": -0.07, "r²SCAN-D4": 0.2, "B2GP-PLYP-D3(BJ)": -0.38, "CCSD(T)": -0.39}, {"member": "e⁻ + MnBr(CO) → Mn(CO) + Br⁻", "note": "Mn(CO) has its CO only loosely held, 4.1 Å from Mn at the nearest, with no true bond. In the reference determinant of CCSD(T), MnBr(CO) is a mixture of spins (⟨S²⟩ is 6.61, against 6.00 for a pure quintet), which makes CCSD(T) and B2GP-PLYP-D3(BJ) less sure.", "ωB97M-V": 0.04, "PBE0-D3(BJ)": 0.65, "r²SCAN-D4": 1.15, "B2GP-PLYP-D3(BJ)": -0.1, "CCSD(T)": -0.01}, {"member": "e⁻ + MnBr(CO)2 → Mn(CO)2 + Br⁻", "note": "In the reference determinant of B2GP-PLYP-D3(BJ), MnBr(CO)2 is a mixture of spins (⟨S²⟩ is 6.58, against 6.00 for a pure quintet), which makes B2GP-PLYP-D3(BJ) less sure. In the reference determinant of CCSD(T), Mn(CO)2 is a mixture of spins (⟨S²⟩ is 4.17, against 3.75 for a pure quartet), which makes CCSD(T) and B2GP-PLYP-D3(BJ) less sure.", "ωB97M-V": 0.65, "PBE0-D3(BJ)": 0.31, "r²SCAN-D4": -0.07, "B2GP-PLYP-D3(BJ)": 0.1, "CCSD(T)": 0.45}, {"member": "e⁻ + MnBr(CO)3 → Mn(CO)3 + Br⁻", "note": "ωB97M-V is 0.41 eV from CCSD(T) for this value, so the main value is unsure. The double hybrid lies 0.68 eV outside the other functionals' range for this value. Either side may be wrong, as where one determinant describes a species badly. Its own record has more doubts.", "ωB97M-V": 0.31, "PBE0-D3(BJ)": 0.1, "r²SCAN-D4": 0.47, "B2GP-PLYP-D3(BJ)": 1.15, "CCSD(T)": 0.72}, {"member": "e⁻ + MnBr(CO)4 → Mn(CO)4 + Br⁻", "note": "The quartet of Mn(CO)4 lies too close to its doublet to be sure of its spin. In the reference determinant of B2GP-PLYP-D3(BJ), Mn(CO)4 is a mixture of spins (⟨S²⟩ is 1.08, against 0.75 for a pure doublet), which makes B2GP-PLYP-D3(BJ) less sure.", "ωB97M-V": 0.22, "PBE0-D3(BJ)": -0.03, "r²SCAN-D4": 0.01, "B2GP-PLYP-D3(BJ)": 0.25}, {"member": "e⁻ + MnBr(CO)5 → Mn(CO)5 + Br⁻", "ωB97M-V": -0.36, "PBE0-D3(BJ)": -0.6, "r²SCAN-D4": -0.67, "B2GP-PLYP-D3(BJ)": -1.12}], "agreement": {"margin": 0.05, "all methods": {"on_each_member's_sign": {"agree": 2, "disagree": 3, "too_close_to_tell": 1}, "on_each_pair's_order": {"agree": 7, "disagree": 8}}, "PBE0-D3(BJ) against ωB97M-V": {"on_each_member's_sign": {"agree": 4, "disagree": 0, "too_close_to_tell": 2}, "on_each_pair's_order": {"agree": 10, "disagree": 4, "too_close_to_tell": 1}, "mean_difference": 0.01, "mean_absolute_difference_as_percent_of_the_mean_size": 100.0, "mean_absolute_difference_in_changes_between_members_as_percent_of_their_mean_size": 85.0}, "r²SCAN-D4 against ωB97M-V": {"on_each_member's_sign": {"agree": 2, "disagree": 2, "too_close_to_tell": 2}, "on_each_pair's_order": {"agree": 7, "disagree": 8}, "mean_difference": 0.132, "mean_absolute_difference_as_percent_of_the_mean_size": 152.8, "mean_absolute_difference_in_changes_between_members_as_percent_of_their_mean_size": 154.5}, "B2GP-PLYP-D3(BJ) against ωB97M-V": {"on_each_member's_sign": {"agree": 5, "disagree": 0, "too_close_to_tell": 1}, "on_each_pair's_order": {"agree": 12, "disagree": 3}, "mean_difference": -0.0667, "mean_absolute_difference_as_percent_of_the_mean_size": 116.8, "mean_absolute_difference_in_changes_between_members_as_percent_of_their_mean_size": 125.7}, "CCSD(T) against ωB97M-V": {"on_each_member's_sign": {"agree": 3, "disagree": 0, "too_close_to_tell": 1}, "on_each_pair's_order": {"agree": 5, "disagree": 1}, "mean_difference": 0.0825, "mean_absolute_difference_as_percent_of_the_mean_size": 53.2, "mean_absolute_difference_in_changes_between_members_as_percent_of_their_mean_size": 52.6}}}, {"quantity": "the threshold at 0 K of dissociative ionisation, in eV", "methods_and_checks": ["A threshold is the least energy that an electron has to bring for the parts at rest, with no barrier or resonance calculated, and a negative one means that the step gives out energy. Single points in PySCF, in a triple-zeta basis with diffuse functions (quadruple zeta for CCSD(T)), on ωB97X-D3(BJ) structures, with a shared spin–orbit shift and, unless the value is vertical, zero-point energy. A member may never have been made. Each ion has the lowest form that any start reached. Other isomers weren't searched for, and may lie lower. The check that follows covers only the members that are marked as within it. On 16 measured thresholds of dissociative ionisation (of halomethanes, three hydrides and three carbonyls), ωB97M-V is off by a mean of 0.25 eV (2.1%), which passes the limit of 3% that was set beforehand, as do its trends."], "members": [{"member": "e⁻ + MnBr → Mn⁺ + Br + 2 e⁻", "note": "The spin–orbit shift, which is only rough for a transition metal's ions, is 0.15 eV for this value.", "ωB97M-V": 10.23, "PBE0-D3(BJ)": 10.31, "r²SCAN-D4": 10.49, "B2GP-PLYP-D3(BJ)": 10.21, "CCSD(T)": 10.27}, {"member": "e⁻ + MnBr(CO) → Mn(CO)⁺ + Br + 2 e⁻", "note": "In the reference determinant of CCSD(T), MnBr(CO) is a mixture of spins (⟨S²⟩ is 6.61, against 6.00 for a pure quintet), which makes CCSD(T) and B2GP-PLYP-D3(BJ) less sure.", "ωB97M-V": 10.39, "PBE0-D3(BJ)": 10.52, "r²SCAN-D4": 10.89, "B2GP-PLYP-D3(BJ)": 9.97, "CCSD(T)": 10.18}, {"member": "e⁻ + MnBr(CO)2 → Mn(CO)2⁺ + Br + 2 e⁻", "note": "In the reference determinant of B2GP-PLYP-D3(BJ), MnBr(CO)2 is a mixture of spins (⟨S²⟩ is 6.58, against 6.00 for a pure quintet), which makes B2GP-PLYP-D3(BJ) less sure.", "ωB97M-V": 10.03, "PBE0-D3(BJ)": 10.23, "r²SCAN-D4": 10.47, "B2GP-PLYP-D3(BJ)": 9.83, "CCSD(T)": 10.24}, {"member": "e⁻ + MnBr(CO)3 → Mn(CO)3⁺ + Br + 2 e⁻", "note": "ωB97M-V is 0.76 eV from CCSD(T) for this value, so the main value is unsure. CCSD(T) is unsure, since its triples move it by 1.38 eV for this value.", "ωB97M-V": 9.78, "PBE0-D3(BJ)": 10.05, "r²SCAN-D4": 11.1, "B2GP-PLYP-D3(BJ)": 10.85, "CCSD(T)": 10.53}, {"member": "e⁻ + MnBr(CO)4 → Mn(CO)4⁺ + Br + 2 e⁻", "note": "The methods disagree on the spin of Mn(CO)4⁺: the triplet is lower in r²SCAN-D4 and B2GP-PLYP-D3(BJ), by up to 0.14 eV. The relaxed Mn(CO)4⁺ is taken as the quintet in every method. The methods disagree on the spin of Mn(CO)4⁺: the singlet is lower in r²SCAN-D4, by up to 0.07 eV. The relaxed Mn(CO)4⁺ is taken as the quintet in every method. Its own record has more doubts.", "ωB97M-V": 9.91, "PBE0-D3(BJ)": 10.3, "r²SCAN-D4": 11.25, "B2GP-PLYP-D3(BJ)": 11.23}, {"member": "e⁻ + MnBr(CO)5 → Mn(CO)5⁺ + Br + 2 e⁻", "ωB97M-V": 9.95, "PBE0-D3(BJ)": 10.25, "r²SCAN-D4": 10.57, "B2GP-PLYP-D3(BJ)": 10.6}], "agreement": {"margin": 0.05, "all methods": {"on_each_member's_sign": {"agree": 6, "disagree": 0}, "on_each_pair's_order": {"agree": 1, "disagree": 12, "too_close_to_tell": 2}}, "PBE0-D3(BJ) against ωB97M-V": {"on_each_member's_sign": {"agree": 6, "disagree": 0}, "on_each_pair's_order": {"agree": 11, "disagree": 1, "too_close_to_tell": 3}, "mean_difference": 0.228, "mean_absolute_difference_as_percent_of_the_mean_size": 2.3, "mean_absolute_difference_in_changes_between_members_as_percent_of_their_mean_size": 52.1}, "r²SCAN-D4 against ωB97M-V": {"on_each_member's_sign": {"agree": 6, "disagree": 0}, "on_each_pair's_order": {"agree": 4, "disagree": 9, "too_close_to_tell": 2}, "mean_difference": 0.747, "mean_absolute_difference_as_percent_of_the_mean_size": 7.4, "mean_absolute_difference_in_changes_between_members_as_percent_of_their_mean_size": 199.5}, "B2GP-PLYP-D3(BJ) against ωB97M-V": {"on_each_member's_sign": {"agree": 6, "disagree": 0}, "on_each_pair's_order": {"agree": 3, "disagree": 11, "too_close_to_tell": 1}, "mean_difference": 0.4, "mean_absolute_difference_as_percent_of_the_mean_size": 6.1, "mean_absolute_difference_in_changes_between_members_as_percent_of_their_mean_size": 322.2}, "CCSD(T) against ωB97M-V": {"on_each_member's_sign": {"agree": 4, "disagree": 0}, "on_each_pair's_order": {"agree": 0, "disagree": 5, "too_close_to_tell": 1}, "mean_difference": 0.197, "mean_absolute_difference_as_percent_of_the_mean_size": 3.0, "mean_absolute_difference_in_changes_between_members_as_percent_of_their_mean_size": 150.2}}}, {"quantity": "the threshold at 0 K of dissociative attachment, with the electron on what remains, in eV", "methods_and_checks": ["A threshold is the least energy that an electron has to bring for the parts at rest, with no barrier or resonance calculated, and a negative one means that the step gives out energy. Single points in PySCF, in a triple-zeta basis with diffuse functions (quadruple zeta for CCSD(T)), on ωB97X-D3(BJ) structures, with a shared spin–orbit shift and, unless the value is vertical, zero-point energy. A member may never have been made. Each ion has the lowest form that any start reached. Other isomers weren't searched for, and may lie lower. Thresholds of attachment aren't checked against measurements."], "members": [{"member": "e⁻ + MnBr(CO) → Mn(CO)⁻ (rearranged) + Br", "note": "Mn(CO)⁻ has 1 new Mn–C contact at a bonding distance (2.06 Å). So this value isn't comparable with an intact ion's. In the reference determinant of CCSD(T), MnBr(CO) is a mixture of spins (⟨S²⟩ is 6.61, against 6.00 for a pure quintet), which makes CCSD(T) and B2GP-PLYP-D3(BJ) less sure. In ωB97M-V, Mn(CO)⁻ is a mixture of spins (⟨S²⟩ is 6.78, against 6.00 for a pure quintet), and no energy is corrected for that.", "ωB97M-V": 3.11, "PBE0-D3(BJ)": 3.35, "r²SCAN-D4": 3.5, "B2GP-PLYP-D3(BJ)": 3.13, "CCSD(T)": 3.11}, {"member": "e⁻ + MnBr(CO)2 → Mn(CO)2⁻ + Br", "note": "The methods disagree on the spin of Mn(CO)2⁻: the quintet is lower in ωB97M-V, by up to 0.03 eV. The relaxed Mn(CO)2⁻ is taken as the triplet in every method. In the reference determinant of B2GP-PLYP-D3(BJ), MnBr(CO)2 is a mixture of spins (⟨S²⟩ is 6.58, against 6.00 for a pure quintet), which makes B2GP-PLYP-D3(BJ) less sure. Its own record has more doubts.", "ωB97M-V": 3.17, "PBE0-D3(BJ)": 2.86, "r²SCAN-D4": 2.58, "B2GP-PLYP-D3(BJ)": 3.06, "CCSD(T)": 3.09}, {"member": "e⁻ + MnBr(CO)3 → Mn(CO)3⁻ + Br", "note": "The methods disagree on the spin of Mn(CO)3⁻: the singlet is lower in B2GP-PLYP-D3(BJ), by up to 0.24 eV. The relaxed Mn(CO)3⁻ is taken as the triplet in every method. The double hybrid lies 1.31 eV outside the other functionals' range for this value. Either side may be wrong, as where one determinant describes a species badly. Its own record has more doubts.", "ωB97M-V": 2.44, "PBE0-D3(BJ)": 2.01, "r²SCAN-D4": 2.13, "B2GP-PLYP-D3(BJ)": 3.75, "CCSD(T)": 2.66}, {"member": "e⁻ + MnBr(CO)4 → Mn(CO)4⁻ + Br", "note": "ωB97M-V lies 0.42 eV outside the other functionals' range for this value, so the main value is unsure. In smaller compounds of transition metals where it did so, CCSD(T) usually lay towards the others. The double hybrid lies 0.89 eV outside the other functionals' range for this value. Either side may be wrong, as where one determinant describes a species badly.", "ωB97M-V": 1.49, "PBE0-D3(BJ)": 1.07, "r²SCAN-D4": 0.83, "B2GP-PLYP-D3(BJ)": -0.06}, {"member": "e⁻ + MnBr(CO)5 → Mn(CO)5⁻ + Br", "note": "ωB97M-V lies 0.47 eV outside the other functionals' range for this value, so the main value is unsure. In smaller compounds of transition metals where it did so, CCSD(T) usually lay towards the others. The double hybrid lies 1.45 eV outside the other functionals' range for this value. Either side may be wrong, as where one determinant describes a species badly.", "ωB97M-V": 0.63, "PBE0-D3(BJ)": 0.16, "r²SCAN-D4": -0.1, "B2GP-PLYP-D3(BJ)": -1.55}], "agreement": {"margin": 0.05, "all methods": {"on_each_member's_sign": {"agree": 3, "disagree": 2}, "on_each_pair's_order": {"agree": 7, "disagree": 3}}, "PBE0-D3(BJ) against ωB97M-V": {"on_each_member's_sign": {"agree": 5, "disagree": 0}, "on_each_pair's_order": {"agree": 9, "disagree": 1}, "mean_difference": -0.278, "mean_absolute_difference_as_percent_of_the_mean_size": 17.3, "mean_absolute_difference_in_changes_between_members_as_percent_of_their_mean_size": 23.0}, "r²SCAN-D4 against ωB97M-V": {"on_each_member's_sign": {"agree": 4, "disagree": 1}, "on_each_pair's_order": {"agree": 9, "disagree": 1}, "mean_difference": -0.38, "mean_absolute_difference_as_percent_of_the_mean_size": 24.7, "mean_absolute_difference_in_changes_between_members_as_percent_of_their_mean_size": 38.7}, "B2GP-PLYP-D3(BJ) against ωB97M-V": {"on_each_member's_sign": {"agree": 3, "disagree": 2}, "on_each_pair's_order": {"agree": 7, "disagree": 3}, "mean_difference": -0.502, "mean_absolute_difference_as_percent_of_the_mean_size": 47.7, "mean_absolute_difference_in_changes_between_members_as_percent_of_their_mean_size": 127.6}, "CCSD(T) against ωB97M-V": {"on_each_member's_sign": {"agree": 3, "disagree": 0}, "on_each_pair's_order": {"agree": 2, "disagree": 0, "too_close_to_tell": 1}, "mean_difference": 0.0467, "mean_absolute_difference_as_percent_of_the_mean_size": 3.4, "mean_absolute_difference_in_changes_between_members_as_percent_of_their_mean_size": 41.1}}}]}